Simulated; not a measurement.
{"formula": "RbTbSe2", "space_group": "R-3m", "property": "an insulator's quasiparticle gap, as photoemission measures it", "method": {"name": "G₀W₀, starting from the crystal as relaxed in r²SCAN+rVV10", "program": "dft", "settings": {"start": "r²SCAN"}, "as_run": ["G₀W₀ from r²SCAN, by the DFT code, on the structure that r²SCAN+rVV10 relaxed in the DFT code, with the screening's full dependence on frequency and without spin–orbit coupling or phonons."], "by_quantity": ["band gap, least direct gap: G₀W₀ from r²SCAN"], "in_general": "One step of many-body perturbation theory corrects a starting functional's band edges for screened exchange and correlation. Excitons, phonons and spin–orbit coupling, which usually lower absorption edges, are left out. Started from r²SCAN it averaged 0.1 eV above 24 simple solids' measured gaps, and started from HSE06 0.3, scattering by 0.2. From r²SCAN, shallow filled d levels left gaps too narrow, by 1.4 eV in CuCl and 0.5 in ZnO, probably partly because our basis is incomplete. The DFT code calculates the quasiparticle levels. Our own scripts extrapolate them in plane waves and k-points, interpolate the corrections onto the crystal's denser bands, and for heavy atoms may estimate spin–orbit coupling from its effect in r²SCAN.", "caveats": ["Our PAW files hold the 4f electrons of Tb in the core, as those of a trivalent ion, so its 4f moments and levels are left out unless a method treats that shell by name."]}, "notes": ["G₀W₀ from r²SCAN, by the DFT code, on the structure that r²SCAN+rVV10 relaxed in the DFT code, with the screening's full dependence on frequency and without spin–orbit coupling or phonons.", "The 4f electrons of Tb are held in the core, so this is the gap between the other bands, and any 4f level inside it is missed. There is no harder PAW file with that core, so every run has the usual one for Tb."], "structure": {"cell": {"a": 4.207, "c": 23.691}, "sites": [["Rb", "3a", 0, 0, 0], ["Tb", "3b", 0, 0, 0.5], ["Se", "6c", 0, 0, 0.2327]], "relaxed_in": "r²SCAN+rVV10", "starting_structure": "a measured one from the Crystallography Open Database"}, "values": {"band_gap_by_G₀W₀_from_r²SCAN_in_eV": 3.51, "least_direct_gap_by_G₀W₀_from_r²SCAN_in_eV": 4.28, "excess_of_the_least_direct_gap_over_the_band_gap_by_G₀W₀_from_r²SCAN_in_eV": 0.77}, "notes_on_the_results": {"notes": ["Band gap by G₀W₀: 3.51 eV, indirect, from Γ to the zone-boundary point k = (0, 0.5, 1). The least direct gap is 4.28 eV, at the zone-boundary point k = (0, 0.5, 1). Here k is in the reciprocal axes of the conventional cell.", "In r²SCAN without rVV10, G₀W₀'s two edge states lie 2.25 eV apart. With bare exact exchange in place of r²SCAN's exchange and correlation they would lie 8.4 eV apart, so screening takes back 4.9 eV. The quasiparticles' weights Z are 0.78 at the top and 0.81 at the bottom.", "Convergence: 49 k-points, with the screening and the empty bands cut off at 100 eV, give an unconverged 3.24 eV. Extrapolating the mesh, from 32 and 49 points, changes that by +0.06 eV. Extrapolating the basis, by runs with harder PAW files and cutoffs of up to 400 eV on a coarser mesh, and by a remainder that is fitted to higher cutoffs in small cells, changes it by +0.21 eV. The numerical error is about ±0.08 eV, mostly from the basis."], "on_the_method": {"caveats": ["The numerical error is about ±0.08 eV, mostly from the basis."], "uncertainty_of_the_calculation": {"band gap": "0.08 eV"}}}, "run_times": {"this_calculation": ["G₀W₀@r²SCAN quasiparticle energies with their ground state, 5 runs (4 atoms): from 6 s (4 k-points, 301 bands, 100 eV screening cutoff) to 17 s (4 k-points, 1,179 bands, 260 eV screening cutoff) on 4 vCPUs (AMD EPYC), summing to 58 s.", "G₀W₀@r²SCAN quasiparticle energies with their ground state (4 atoms, 4 k-points, 2,225 bands, 400 eV screening cutoff): 14 s on 16 vCPUs (AMD EPYC).", "r²SCAN+rVV10 single point with band energies (4 atoms, 100 k-points, bands at 11 k-points): 6 s on 4 vCPUs (AMD EPYC).", "Together these used 8.0 vCPU-minutes."]}}